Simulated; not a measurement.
{"formula": "BaTe", "space_group": "P6_3/mmc", "property": "Bader charges", "method": {"name": "r²SCAN+rVV10, with Bader's analysis of the density", "program": "our DFT code", "known_error": "In our tests on over 100 crystals, our DFT code's and VASP's mean charges of an element differed by 0.01 e in the median, and by about 0.3 e at most, in perchlorates, where our DFT code's match a calculation with all the electrons."}, "notes": ["A Bader charge is not an oxidation state: in a salt it's usually smaller, and in an alloy it also counts how the atoms share the space.", "Our own script averages the atoms' charges, and gives any maximum of the density on a bond between two like atoms of a non-metal or metalloid to those atoms.", "The values leave out spin–orbit coupling.", "The remaining notes are on the crystal's structure and ground state.", "The gap in r²SCAN+rVV10 is typically 20 to 30% too narrow, by our tests."], "structure": {"cell": {"a": 4.803, "c": 8.586}, "sites": [["Ba", "2c", "1/3", "2/3", 0.25], ["Te", "2a", 0, 0, 0]], "relaxed_in": "r²SCAN+rVV10", "starting_structure": "a calculated one from the Alexandria database"}, "values": {"mean_charges_e": {"Ba": 1.4, "Te": -1.4}, "mean_basin_volumes_Å3": {"Ba": 31.0, "Te": 54.8}}, "ground_state": {"method": "r²SCAN+rVV10", "program": "our DFT code", "energy_above_hull_meV_per_atom": 79, "magnetic_order": "none"}, "notes_on_the_results": {"notes": ["The remaining notes are on the crystal's structure and ground state.", "The crystal lies 79 meV per atom above another structure of this formula, a measured one (COD 9008602) in space group Fm-3m."]}, "run_times": {"this_property": ["Our DFT code, r²SCAN+rVV10 single point with Bader charges (4 atoms, 320 k-points): 13 s on 4 vCPUs (Intel Xeon)."]}}